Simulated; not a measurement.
{"formula": "Mn6Co5Ir", "space_group": "Immm", "property": "relaxed structure and formation energy", "method": {"name": "r²SCAN", "program": "dft", "known_error": "On magnetic metals in our tests, it missed measured formation enthalpies by 0.08 eV per atom and volumes by 2% on average. Its competing phases and elements may have used any of our builds. Put on one zero, their energies agreed within 0.13 meV per atom in nine of ten, but about one magnetic run in fifty ended in another state."}, "notes": ["A learned potential took the relaxation's first steps, and DFT finished it. No distortion of lower symmetry was looked for, except any that an order of spins or orbitals brings, so the crystal may be unstable against one.", "The values with spin–orbit coupling rest on a further run, with no atom moved and the spins started along c. All the others leave it out.", "The hull is built from a list of measured and predicted phases of these elements, in the same method. Most of those were relaxed by a learned potential and then loosely by DFT, which in a few left the potential's cell as it was.", "In our tests the cohesive energies of 22 transition metals missed by 0.4 eV per atom on average, and a compound carries its elements' errors in proportion.", "The states at the Fermi level are averaged over about 0.1 eV.", "A label such as Mn1 counts that element's sites, in the structure's order.", "The formation energy is relative to antiferromagnetic δ-Mn (lower in r²SCAN than its usual form), ferromagnetic fcc Co (lower in r²SCAN than its usual form) and fcc Ir.", "Our list of phases has no other structure of this formula, so none was compared.", "r²SCAN puts the magnetic metals Cr, Fe and Co too low in energy beside many of their compounds, so one that has been made can seem unstable, most of all where that element is among its competing phases. In our tests, the formation energies of CoSb, Co₂P, Zr₂Co, HfCo₂, FeGe, FeSi and Cr₃Si lay about 0.1 to 0.2 eV per atom above measured ones, but those of Pt's alloys with Cr or Fe (CrPt₃, FePt, FePt₃ and Fe₃Pt) lay about as far below.", "r²SCAN can give a metal moments that are too large, or that the real one lacks, and can choose the wrong order.", "r²SCAN's large moments on Mn made several metals' volumes over 5% too large in our tests."], "values": {"formation_energy_eV_per_atom": -0.172, "energy_above_hull_meV_per_atom": 64, "cohesive_energy_eV_per_atom": 4.35, "band_gap_eV": 0.0, "states_at_fermi_level_per_eV_per_atom": 0.71, "unenhanced_sommerfeld_coefficient_mJ_per_K2_per_mol_of_atoms": 1.68, "density_g_per_cm3": 9.47, "volume_Å3_per_atom": 11.93, "magnetic_order": "ferromagnetic", "kind_of_order_is_decided_in_this_method": true, "net_moment_μB_per_formula_unit": 24.3, "formation_energy_with_spin_orbit_eV_per_atom": -0.174, "band_gap_with_spin_orbit_eV": 0.0, "states_at_fermi_level_with_spin_orbit_per_eV_per_atom": 0.72, "dimensions_of_bonding": 3, "is_polar": false, "nearest_neighbours_Å": {"Mn–Co": 2.45, "Mn–Ir": 2.53}, "neighbours": {"Mn1": "6 Co (4 at 2.46 and 2 at 2.51 Å), 2 Ir at 2.53 Å and 6 Mn (1 at 2.76, 4 at 2.91 and 1 at 3.01 Å)", "Mn2": "7 Co at 2.45 to 2.51 Å, 1 Ir at 2.55 Å and 6 Mn at 2.81 to 2.94 Å", "Co1": "8 Mn (4 at 2.46 and 4 at 2.51 Å), 2 Ir at 2.88 Å and 4 Co at 2.88 Å", "Co2": "8 Mn (2 at 2.46, 2 at 2.47 and 4 at 2.48 Å) and 6 Co (4 at 2.88 and 2 at 2.89 Å)", "Co3": "8 Mn (2 at 2.45 and 6 at 2.51 Å), 2 Ir at 2.87 Å and 4 Co (2 at 2.88 and 2 at 2.89 Å)", "Ir": "8 Mn (4 at 2.53 and 4 at 2.55 Å) and 6 Co (4 at 2.87 and 2 at 2.88 Å)"}, "lowest_mixture_of_other_formulas": [{"formula": "MnCo2", "space_group": "Cmmm", "share_of_atoms": 0.417, "formation_energy_eV_per_atom": -0.151, "structure_is_from": "our own calculations"}, {"formula": "Mn2Co", "space_group": "I4/mmm", "share_of_atoms": 0.417, "formation_energy_eV_per_atom": -0.227, "structure_is_from": "our own calculations"}, {"formula": "MnIr", "space_group": "P4/mmm", "share_of_atoms": 0.167, "formation_energy_eV_per_atom": -0.471, "structure_is_by_analogy": true}], "energy_above_that_mixture_meV_per_atom": 64}, "structure": {"cell": {"a": 4.073, "b": 5.76, "c": 12.207}, "sites": [["Mn", "4g", 0, 0.2391, 0], ["Mn", "8l", 0, 0.255, 0.3295], ["Co", "2b", 0, 0.5, 0.5], ["Co", "4i", 0, 0, 0.1673], ["Co", "4j", 0.5, 0, 0.3349], ["Ir", "2c", 0.5, 0.5, 0]], "relaxed_in": "r²SCAN", "before_relaxation": {"source": "a calculated one from the Alexandria database", "space_group": "Immm", "cell": {"a": 4.093, "b": 5.777, "c": 12.27}, "sites": [["Mn", "4g", 0, 0.2397, 0], ["Mn", "8l", 0, 0.2548, 0.3297], ["Co", "2b", 0, 0.5, 0.5], ["Co", "4i", 0, 0, 0.1675], ["Co", "4j", 0.5, 0, 0.3347], ["Ir", "2c", 0.5, 0.5, 0]]}}, "run_times": {"relaxation_and_ground_state": ["The learned potential PET-OMat, first guess at the structure, which DFT may not use (12 atoms): 7 s on 4 vCPUs (AMD EPYC).", "r²SCAN single point, 17 runs (spin-polarised): from 12 s (12 atoms, 64 k-points) to 25 s (24 atoms, 32 k-points) on 4 vCPUs (AMD EPYC), summing to 5.2 min.", "r²SCAN single point, 23 runs (spin-polarised): from 13 s (24 atoms, 120 k-points, light settings) to 56 s (48 atoms, 144 k-points) on 16 vCPUs, summing to 8.8 min.", "r²SCAN relaxation, 8 runs (spin-polarised): from 9 s (12 atoms, 243 k-points, 5 steps) to 2.0 min (48 atoms, 105 k-points, 7 steps) on 16 vCPUs (AMD EPYC), summing to 7.0 min.", "r²SCAN single point, with its SCF unconverged (12 atoms, 240 k-points, spin-polarised, light settings): 3.1 min on 4 vCPUs (AMD EPYC).", "r²SCAN single point (12 atoms, 240 k-points, spin-polarised, light settings): 85 s on 16 vCPUs (AMD EPYC).", "r²SCAN single point with band energies (12 atoms, 576 k-points, bands at 249 k-points, spin-polarised): 34 s on 16 vCPUs (AMD EPYC).", "r²SCAN single point with density of states (12 atoms, 135 k-points, 1,080-point k-mesh for the density of states, spin-polarised): 18 s on 16 vCPUs (AMD EPYC).", "r²SCAN+SOC single point with density of states (12 atoms, 135 k-points, 1,080-point k-mesh for the density of states): 42 s on 16 vCPUs (AMD EPYC).", "Together these used 5.6 vCPU-hours."]}}